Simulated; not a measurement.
{"formula": "InCrO3", "space_group": "R-3", "property": "relaxed structure and formation energy", "method": {"name": "r²SCAN+U (U = 1 eV on Cr)", "program": "dft", "known_error": "On oxides and halides with a U in our tests, it missed measured formation enthalpies by 0.03 eV per atom and volumes by 1% on average. Its competing phases and elements may have used any of our builds. Put on one zero, their energies agreed within 0.13 meV per atom in nine of ten, but about one magnetic run in fifty ended in another state."}, "notes": ["A learned potential took the relaxation's first steps, and DFT finished it. No distortion of lower symmetry was looked for, except any that an order of spins or orbitals brings, so the crystal may be unstable against one.", "The hull is built from a list of measured and predicted phases of these elements, in the same method. Most of those were relaxed by a learned potential and then loosely by DFT, which in a few left the potential's cell as it was.", "The energies of the metals with a U, and of O₂, F₂ and Cl₂, each have a shift that is fitted to measured formation enthalpies.", "The formation energy is relative to tetragonal In, Cr's fitted energy and O₂'s fitted energy.", "In our tests on oxides, the gap in r²SCAN with a U missed measured ones by 0.5 eV on average, and was about as often too wide as too narrow.", "r²SCAN+U can choose the wrong magnetic order, or give one to a crystal that really has none."], "caution": "Some of these results are doubtful; see the notes after them.", "structure": {"cell": {"a": 5.242, "c": 14.137}, "sites": [["In", "6c", 0, 0, 0.1371], ["Cr", "6c", 0, 0, 0.3445], ["O", "18f", 0.0219, 0.3091, 0.255]], "relaxed_in": "r²SCAN+U (U = 1 eV on Cr)", "before_relaxation": {"source": "a calculated one from the Alexandria database", "space_group": "R-3", "cell": {"a": 5.323, "c": 14.348}, "sites": [["In", "6c", 0, 0, 0.1372], ["Cr", "6c", 0, 0, 0.3447], ["O", "18f", 0.0209, 0.3085, 0.2548]]}}, "values": {"formation_energy_eV_per_atom": -2.115, "energy_above_hull_meV_per_atom": 42, "band_gap_eV": 2.3, "gap_is_direct": false, "least_direct_gap_eV": 2.72, "density_g_per_cm3": 6.36, "volume_Å3_per_atom": 11.21, "magnetic_order": "ferromagnetic", "kind_of_order_is_decided_in_this_method": false, "net_moment_μB_per_formula_unit": 3.0, "dimensions_of_bonding": 3, "is_polar": false, "nearest_neighbours_Å": {"Cr–O": 2.01, "In–O": 2.1}, "neighbours": {"In": "6 O (3 at 2.10 and 3 at 2.29 Å) [InO₆ octahedron, angles 73 to 105°]", "Cr": "6 O at 2.01 Å [CrO₆ octahedron, angles 82 to 99°]", "O": "2 Cr at 2.01 Å and 2 In at 2.10 and 2.29 Å"}, "shortest_distances_of_other_pairs_Å": {"In–Cr": 2.93, "Cr–Cr": 3.04, "In–In": 3.14}, "lowest_mixture_of_other_formulas": [{"formula": "Cr2O3", "space_group": "R-3c", "share_of_atoms": 0.5, "formation_energy_eV_per_atom": -2.375, "structure_is_from": "the Materials Project"}, {"formula": "In2O3", "space_group": "Ia-3", "share_of_atoms": 0.5, "formation_energy_eV_per_atom": -1.94, "structure_is_from": "the Materials Project"}], "energy_above_that_mixture_meV_per_atom": 42}, "notes_on_the_results": {"notes": ["Through its 6 O, In shares a face with 1 Cr, edges with 3 In, and corners with 9 Cr. Through its 6 O, Cr shares a face with 1 In, edges with 3 Cr, and corners with 9 In.", "Another structure of this formula, one from the Materials Project in space group Pnma, lies 3 meV per atom below the crystal, which counts as a tie, and its volume is about 6% smaller.", "The magnetic order is undecided, since the lowest states are too close to rank with confidence.", "The gap depends on the order: in r²SCAN+U and on the same k-points, another state, with opposed spins and no net moment, has a gap that is 0.29 eV wider.", "Occupations of the d shells' natural orbitals, out of 1 for each spin, with U = 1 eV on Cr: Cr, majority 0.98 × 3, 0.30 × 2 and minority 0.23 × 2, 0.08 × 3.", "The band gap is indirect, from a point near k = (0.34, 0.04, 1) to Γ. Both edges of the gap belong to the majority spin. The least direct gap within one spin lies at Γ. Here k is in the reciprocal axes of the conventional cell."]}, "run_times": {"relaxation_and_ground_state": ["The learned potential PET-OMat, first guess at the structure, which DFT may not use (10 atoms): 9 s on 4 vCPUs (AMD EPYC).", "r²SCAN+U single point, 9 runs: from 7 s (10 atoms, 98 k-points, spin-polarised) to 22 s (10 atoms, 7×7×7 k-mesh, spin-polarised) on 4 vCPUs (AMD EPYC), summing to 96 s.", "r²SCAN+U single point, 9 runs (spin-polarised): from 6 s (20 atoms, 64 k-points, light settings) to 57 s (40 atoms, 128 k-points) on 16 vCPUs (AMD EPYC), summing to 2.6 min.", "r²SCAN+U relaxation, 3 runs (spin-polarised): from 10 s (10 atoms, 98 k-points, 6 steps) to 84 s (40 atoms, 128 k-points, 4 steps) on 16 vCPUs (AMD EPYC), summing to 2.2 min.", "r²SCAN+U single point with band energies, 3 runs (10 atoms, 8×8×8 k-mesh, spin-polarised): from 10 s (bands at 91 k-points) to 11 s (bands at 18 k-points) on 16 vCPUs (AMD EPYC), summing to 31 s.", "Together these used 92 vCPU-minutes."]}}